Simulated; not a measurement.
{"formula": "C7H17Cl3NOTa", "space_group": "P-1", "property": "Bader charges", "method": {"name": "r²SCAN+rVV10, with Bader's analysis of the density", "program": "our DFT code", "known_error": "In our tests on over 100 crystals, our DFT code's and VASP's mean charges of an element differed by 0.01 e in the median, and by about 0.3 e at most, in perchlorates, where our DFT code's match a calculation with all the electrons."}, "notes": ["Sites are numbered by element in the order of the structure's list, and are given only where an element's atoms differ by 0.05 e or more.", "A Bader charge is not an oxidation state: in a salt it's usually smaller, and in an alloy it also counts how the atoms share the space.", "Our own script averages the atoms' charges, and gives any maximum of the density on a bond between two like atoms of a non-metal or metalloid to those atoms.", "The values leave out spin–orbit coupling.", "The remaining notes are on the crystal's structure and ground state.", "In a crystal of molecules, the gap in r²SCAN+rVV10 was typically 35 to 45% narrower than by G₀W₀ in our tests."], "structure": {"cell": {"a": 7.934, "b": 8.67, "c": 10.602, "alpha": 68.36, "beta": 85.99, "gamma": 71.16}, "sites": [["N", "2i", 0.1286, 0.3286, 0.2245], ["H", "2i", 0.0617, 0.2589, 0.7708], ["H", "2i", 0.0741, 0.4554, 0.6423], ["H", "2i", 0.0948, 0.5806, 0.0835], ["H", "2i", 0.1051, 0.4661, 0.8699], ["H", "2i", 0.1339, 0.5794, 0.3203], ["H", "2i", 0.2473, 0.8003, 0.1495], ["H", "2i", 0.3078, 0.6997, 0.4007], ["H", "2i", 0.3368, 0.4364, 0.0054], ["H", "2i", 0.3475, 0.4007, 0.2503], ["H", "2i", 0.3646, 0.2105, 0.0545], ["H", "2i", 0.3686, 0.3479, 0.5915], ["H", "2i", 0.3913, 0.1743, 0.3002], ["H", "2i", 0.4038, 0.1226, 0.6834], ["H", "2i", 0.427, 0.886, 0.1202], ["H", "2i", 0.4698, 0.6571, 0.198], ["H", "2i", 0.4808, 0.1926, 0.5168], ["H", "2i", 0.4613, 0.7219, 0.9104], ["Ta", "2i", 0.0282, 0.1414, 0.3058], ["C", "2i", 0.0048, 0.6001, 0.2757], ["C", "2i", 0.0254, 0.517, 0.1695], ["C", "2i", 0.3225, 0.3003, 0.2223], ["C", "2i", 0.3624, 0.798, 0.3297], ["C", "2i", 0.3764, 0.7846, 0.1906], ["C", "2i", 0.3942, 0.3073, 0.0843], ["C", "2i", 0.4622, 0.2164, 0.6117], ["O", "2i", 0.2357, 0.9638, 0.3183], ["Cl", "2i", 0.0845, 0.8836, 0.8831], ["Cl", "2i", 0.0923, 0.1217, 0.5394], ["Cl", "2i", 0.2665, 0.6751, 0.6776]], "relaxed_in": "r²SCAN+rVV10", "starting_structure": "a measured one from the Crystallography Open Database"}, "values": {"mean_charges_e": {"N": -1.2, "H": 0.03, "Ta": 2.66, "C": 0.15, "O": -1.11, "Cl": -0.64}, "charges_of_unlike_sites_e": {"C1": -0.01, "C2": 0.33, "C3": 0.34, "C4": 0.49, "C5": -0.02, "C6": -0.02, "C7": -0.01}, "mean_basin_volumes_Å3": {"N": 11.9, "H": 7.0, "Ta": 10.8, "C": 8.9, "O": 13.0, "Cl": 30.8}}, "ground_state": {"method": "r²SCAN+rVV10", "program": "our DFT code", "energy_above_hull_meV_per_atom": 92, "magnetic_order": "none"}, "notes_on_the_results": {"notes": ["The basins leave out 3% of the cell, where the density is under 0.001 electrons per bohr³."]}, "run_times": {"this_property": ["Our DFT code, r²SCAN+rVV10 single point with Bader charges (60 atoms, 75 k-points): 55 s on 16 vCPUs (Intel Xeon)."]}}